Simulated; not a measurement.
{"formula": "SrMnO3", "space_group": "C2/c", "property": "refractive index and optical absorption", "method": {"name": "r²SCAN+U by independent particles, moved to HSE06's gap, without excitons, local fields, phonons or spin–orbit coupling", "program": "dft", "known_error": "We have no test on magnets, and in our tests on 54 other crystals with direct gaps over 1.2 eV, it missed the refractive index measured below the gap by 3% on average."}, "notes": ["In a magnet one shift for all transitions is crude, and those within an ion's own shell, which colour many such crystals, are missing.", "The onsets share the error of HSE06's gap. In our tests on 44 magnetic insulators of 3d metals, HSE06 missed the measured gap, mostly an edge of absorption, by 0.7 eV on average, and was usually too wide.", "The remaining notes are on the crystal's structure and ground state.", "In our tests on oxides, the gap in r²SCAN with a U missed measured ones by 0.5 eV on average, and was about as often too wide as too narrow.", "r²SCAN+U can choose the wrong magnetic order, or give one to a crystal that really has none."], "values": {"refractive_index_at_long_wavelengths": 2.16, "electronic_permittivity": 4.65, "refractive_index_at_589_nm": 2.24, "refractive_index_at_589_nm_by_polarisation": {"perpendicular to the bc plane": 2.12, "along b": 2.14, "along c": 2.44}, "birefringence_at_long_wavelengths": 0.27, "birefringence_at_589_nm": 0.317, "abbe_number": 19, "onset_of_direct_absorption_at_1_per_μm_eV": 4.21, "onset_above_band_gap_eV": 0.23, "onset_of_direct_absorption_at_10_per_μm_eV": 4.46, "direct_absorption_at_589_nm_per_μm": 0, "efficiency_of_an_ideal_solar_cell_0.5_μm_thick_by_direct_absorption_percent": 0.0}, "measured": ["Measured on SrMnO3 (cubic perovskite, Pm-3m): electronic permittivity 7.6 (ceramic, 300 K, infrared reflectivity above the phonon frequencies)."], "structure": {"cell": {"a": 5.525, "b": 9.445, "c": 4.849, "beta": 99.3}, "sites": [["Sr", "4e", 0, 0.3323, 0.25], ["Mn", "4a", 0, 0, 0], ["O", "4e", 0, 0.8455, 0.25], ["O", "8f", 0.2318, 0.0771, 0.2963]], "relaxed_in": "r²SCAN+U (U = 1.7 eV on Mn)", "starting_structure": "a calculated one from the Alexandria database"}, "ground_state": {"method": "r²SCAN+U", "program": "dft", "energy_above_hull_meV_per_atom": 45, "magnetic_order": "antiferromagnetic"}, "notes_on_the_results": {"notes": ["Every transition is moved up by 1.14 eV, which makes the least direct gap 3.97 eV, as in HSE06. That is also its band gap.", "The transition across r²SCAN+U's least direct gap is forbidden or nearly so: its Kane energy 2|p|²/m is under 0.01 eV. The first transition at that point whose mean Kane energy is 1 eV or more lies 1.55 eV higher.", "Some polarisation reaches 1 per μm at 4.14 eV, and at 4.37 eV all of them do, a spread of 0.23 eV. The first polarisation lies at 17° from c and the last at 21° from a, 85° apart.", "Up to 11 eV, the mean ε₂, smoothed by 0.1 eV, has peaks of 8.6 at 5.2 eV, 6.7 at 6.5 eV and 3.0 at 10.1 eV.", "The remaining notes are on the crystal's structure and ground state.", "The crystal lies 45 meV per atom above another structure of this formula, one from the Materials Project in space group C222_1."]}, "run_times": {"this_property": ["HSE06 single point with band energies (20 atoms, 45 k-points, bands at 7 k-points, spin-polarised): 39 s on 16 vCPUs (AMD EPYC).", "r²SCAN+U single point with independent-particle optics (20 atoms, 144 k-points, 182 bands, k·p interpolation between the k-points, spin-polarised): 1.8 min on 16 vCPUs (AMD EPYC).", "r²SCAN+U single point with independent-particle optics (20 atoms, 144 k-points, 1 k-point for the optics, 71 empty bands, spin-polarised): 42 s on 16 vCPUs (AMD EPYC).", "Together these used 50 vCPU-minutes."]}}